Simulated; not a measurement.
{"material": "amorphous SiO₂/largely crystalline HfO₂ with an oxide layer of 75% Sm and 25% P", "family": "dipole layers between amorphous silica and largely crystalline hafnia", "design": {"dopant": "Sm", "codopant": "P", "share": 25}, "added_cations_1e14_per_cm2": {"P": 1.81, "Sm": 5.44}, "method": "Learned potentials made this structure. NEP89 quenched the two films, and PET-MAD relaxed them, and then, with every mass set to 25 u, melted the middle of the stack at 5000 K, held it at 3200 K for 4.5 ps, cooled it to 1400 K in 9 ps and then to 100 K, and relaxed it. r²SCAN in our DFT code at 500 eV (PAW, Γ point, dipole correction) then relaxed it for up to 12 steps, towards 0.12 eV/Å. Atoms tagged 0 stayed where the potentials put them, and those tagged 2 moved as one body. The undoped stacks' and crystalline oxides' values were calculated beforehand in our DFT code, with the same PAW files. A threshold shift is the vacuum step of a blank, which is the same stack with a layer of HfO₂, less this stack's. The learned potential is poor for open 4f shells, so it melted Y in place of Sm, and only the DFT relaxation tells the two apart. There Sm is trivalent, with its 4f electrons held in the core, so their levels are left out of the gap. In trials with P alone, no chain of bonds joined the silica to the hafnia in 3 of 16 cells. The shift of such a cell is that of two separate faces with the oxide between them, and not of a bonded gate stack.", "check_against_measurements": "This method missed its check: for six elements, differences between mean shifts were 0.32 V off, where 0.25 was allowed and predicting no change gives 0.44. That supports a large change's direction, and not its size. The other quantities are unchecked. No measured shift was compared for P. No measured shift was compared for Sm.", "limits": "There is no silicon channel, gate metal or fixed charge, and the layer was put at the interface by hand. The potentials have no explicit long-range electrostatics. PET-MAD's energies favour large dipoles more than r²SCAN's do, so it probably exaggerates differences between layers. The slab's free faces can set its gap. The melt's height is fixed by an assumed volume for each oxide, which the added thickness mostly repeats.", "note": "This is one small glass. Its step scatters from glass to glass by 0.6 to 1.2 V, depending on the layer, so only the mean of many is a prediction. A state's shares are as our DFT code divides it among the atoms, and another division would give other shares.", "caution": "Some of these results are doubtful; see the notes after them.", "zero_of_the_shifts": "The blank only adds HfO₂ to HfO₂, which should shift nothing, yet its vacuum step lies 0.26 ± 0.05 V from that of the stack with no layer, for an unknown cause. So the zero of these shifts is unsure by about that much, and those from the blank were mostly more negative than the measured ones.", "threshold_shift_of_all_cells_V": {"mean": -0.531, "standard_error": 0.08, "cells": 126, "mean_from_the_stack_with_no_layer": -0.278}, "r2SCAN": {"vacuum_step_hafnia_less_silica_eV": -1.023, "slab_gap_eV": 4.109, "highest_filled_state_shares": {"Si": 0.0, "O": 0.95, "Hf": 0.05, "Sm": 0.0, "P": 0.0}, "lowest_empty_state_shares": {"Si": 0.01, "O": 0.5, "Hf": 0.12, "Sm": 0.37, "P": 0.0}, "threshold_shift_V": 0.062, "largest_force_left_eV_per_angstrom": 0.105, "dopants": {"P": {"effective_coordination_number": 3.95, "oxygen_bond_angstrom": 1.538, "share_of_its_oxygens_on_Si": 0.25, "share_of_its_oxygens_on_Hf": 0.38}, "Sm": {"effective_coordination_number": 5.36, "oxygen_bond_angstrom": 2.331, "share_of_its_oxygens_on_Si": 0.26, "share_of_its_oxygens_on_Hf": 0.63}}, "Si_O_Si_bridges": 43, "oxygens_on_one_Si": 10, "O_O_bonds": 0}, "structure_from_the_learned_potentials": {"cell_angstrom": [10.5, 10.5, 29.0], "elements": "Si O Si O O Si Si O Si O O O O Si O Si O O O O Si O Si O O Si Si Si O O O O Si O O Si O O O Si O O O Si O Si O O O O O O O Si Si O O O O O O O Si Si Si O Si O O Si O O Hf Hf Hf Hf Hf O O O Hf Hf O Hf Hf O O O O O O Hf O O O O O O Hf Hf O Hf O O O O O O Hf O O O Hf O Hf O Hf Hf O O O O O Hf O Hf O O O O O Hf Hf O Hf Hf O O O O O O O O Sm O Sm O O O O O O O Sm P Sm O O O O P Sm O O Sm", "tags": "1111001010010000000001011110000101010010101000101011001100011111111100112221222221112211211212121111121211121212221211212212121212211221211121221111111111111111111111", "positions_angstrom": [[7.107, 4.777, 8.954], [5.072, 1.106, 12.328], [1.227, 1.331, 12.517], [1.156, 10.435, 13.367], [0.617, 8.298, 5.556], [5.634, 7.336, 8.236], [5.711, 4.847, 11.569], [6.863, 6.361, 8.686], [9.825, 7.555, 10.623], [8.092, 10.269, 7.632], [0.619, 5.64, 5.691], [4.904, 7.971, 9.514], [3.835, 1.949, 5.065], [0.667, 4.243, 6.521], [4.625, 6.351, 7.41], [8.202, 0.136, 6.037], [4.425, 3.103, 7.307], [7.179, 9.641, 5.226], [0.771, 4.534, 8.12], [8.822, 2.155, 8.266], [4.677, 1.736, 8.145], [5.861, 4.388, 9.988], [8.435, 2.931, 6.899], [2.317, 8.686, 9.424], [6.363, 3.941, 12.733], [2.81, 5.723, 11.597], [3.948, 0.947, 11.161], [1.352, 7.004, 6.152], [7.817, 1.752, 5.914], [5.42, 7.312, 5.064], [9.778, 3.491, 6.199], [10.32, 6.114, 10.071], [3.579, 0.453, 5.708], [8.624, 2.431, 11.794], [2.006, 3.444, 6.089], [3.593, 8.413, 10.361], [9.753, 10.49, 5.557], [1.272, 7.04, 7.785], [3.304, 7.276, 11.456], [5.799, 8.831, 5.63], [3.858, 9.836, 11.052], [2.869, 7.014, 5.603], [2.649, 1.633, 11.864], [7.788, 0.97, 8.68], [6.238, 1.427, 8.469], [0.658, 9.84, 6.053], [8.322, 4.421, 9.966], [2.009, 0.063, 5.499], [0.209, 3.659, 10.55], [0.725, 9.852, 7.662], [8.197, 0.463, 10.208], [8.197, 7.596, 10.907], [3.978, 0.544, 7.286], [3.627, 3.347, 5.911], [10.23, 10.052, 14.049], [10.115, 8.539, 9.391], [5.976, 8.555, 7.223], [4.214, 4.76, 5.312], [7.401, 4.099, 7.422], [10.326, 8.558, 14.637], [0.078, 7.95, 11.946], [4.082, 1.655, 9.689], [9.243, 3.88, 11.198], [0.823, 4.897, 9.678], [9.113, 0.885, 11.49], [4.141, 4.83, 11.978], [0.993, 8.51, 8.559], [9.245, 4.704, 12.579], [4.566, 9.791, 5.147], [4.319, 6.324, 5.807], [0.2, 1.025, 11.265], [2.34, 5.224, 10.103], [6.792, 4.442, 22.404], [9.379, 2.689, 23.503], [4.128, 9.691, 23.496], [9.975, 5.8, 19.736], [9.381, 9.688, 23.5], [8.232, 0.942, 23.928], [5.382, 6.19, 21.92], [2.661, 6.191, 22.115], [1.545, 4.442, 22.407], [5.569, 6.314, 19.722], [5.186, 9.479, 15.102], [6.181, 0.828, 18.289], [9.378, 6.188, 23.502], [5.423, 4.445, 23.879], [9.463, 7.824, 19.893], [9.542, 3.78, 19.311], [0.172, 7.944, 23.869], [1.574, 7.841, 20.311], [4.053, 7.578, 19.165], [1.545, 7.942, 22.399], [7.874, 1.586, 17.405], [8.231, 4.442, 23.931], [0.778, 2.456, 13.627], [0.172, 4.437, 23.877], [3.953, 4.956, 19.666], [2.89, 2.461, 19.142], [0.264, 9.436, 19.889], [0.694, 2.749, 19.714], [1.335, 4.641, 20.233], [6.794, 7.937, 22.401], [8.521, 5.954, 18.339], [2.658, 2.694, 22.119], [6.146, 1.248, 20.148], [6.773, 4.071, 15.528], [6.22, 6.821, 17.856], [0.134, 2.684, 21.921], [4.859, 3.107, 19.858], [7.913, 6.188, 22.109], [4.299, 0.01, 17.92], [5.379, 2.7, 21.919], [6.795, 0.942, 22.401], [2.658, 9.692, 22.107], [9.4, 0.374, 17.393], [5.421, 0.943, 23.868], [6.018, 10.373, 13.628], [2.501, 0.852, 17.965], [8.232, 7.935, 23.928], [6.44, 4.453, 20.18], [7.907, 2.693, 22.114], [2.982, 7.945, 23.926], [1.244, 0.806, 20.233], [4.129, 2.693, 23.505], [2.438, 1.455, 16.129], [1.542, 0.941, 22.401], [9.475, 3.448, 15.854], [2.982, 0.94, 23.927], [1.382, 6.323, 15.269], [0.13, 9.693, 21.915], [5.422, 7.942, 23.872], [2.519, 6.339, 19.251], [0.773, 2.532, 15.657], [2.981, 4.445, 23.936], [4.13, 6.192, 23.505], [7.908, 7.925, 18.534], [5.381, 9.687, 21.912], [1.251, 9.643, 17.98], [10.061, 0.58, 15.365], [6.807, 7.794, 20.272], [0.137, 6.187, 21.922], [0.412, 1.816, 17.799], [0.172, 0.937, 23.875], [7.904, 9.689, 22.119], [0.606, 7.939, 16.652], [1.769, 4.175, 16.456], [4.92, 8.457, 17.089], [5.612, 2.812, 18.046], [8.13, 7.022, 13.396], [3.652, 5.019, 15.066], [6.257, 6.397, 11.767], [6.612, 8.786, 12.443], [8.992, 0.016, 12.929], [9.192, 10.484, 19.3], [5.115, 3.399, 14.455], [2.482, 5.437, 15.935], [10.441, 6.483, 13.442], [6.699, 1.553, 14.387], [1.667, 5.53, 12.651], [9.237, 8.808, 17.181], [3.0, 6.389, 17.087], [7.328, 7.449, 12.21], [7.824, 3.9, 17.47], [6.735, 9.449, 17.796], [0.702, 6.374, 18.277], [8.203, 3.226, 14.048]]}, "structure_after_r2SCAN": {"cell_angstrom": [10.5, 10.5, 29.0], "elements": "Si O Si O O Si Si O Si O O O O Si O Si O O O O Si O Si O O Si Si Si O O O O Si O O Si O O O Si O O O Si O Si O O O O O O O Si Si O O O O O O O Si Si Si O Si O O Si O O Hf Hf Hf Hf Hf O O O Hf Hf O Hf Hf O O O O O O Hf O O O O O O Hf Hf O Hf O O O O O O Hf O O O Hf O Hf O Hf Hf O O O O O Hf O Hf O O O O O Hf Hf O Hf Hf O O O O O O O O Sm O Sm O O O O O O O Sm P Sm O O O O P Sm O O Sm", "tags": "1111001010010000000001011110000101010010101000101011001100011111111100112221222221112211211212121111121211121212221211212212121212211221211121221111111111111111111111", "positions_angstrom": [[7.081, 4.774, 8.914], [4.891, 1.302, 12.295], [1.101, 1.357, 12.322], [1.08, 10.486, 13.21], [0.617, 8.298, 5.556], [5.634, 7.336, 8.236], [5.674, 4.77, 11.453], [6.863, 6.361, 8.686], [9.771, 7.544, 10.555], [8.092, 10.269, 7.632], [0.619, 5.64, 5.691], [4.87, 7.988, 9.494], [3.835, 1.949, 5.065], [0.667, 4.243, 6.521], [4.625, 6.351, 7.41], [8.202, 0.136, 6.037], [4.425, 3.103, 7.307], [7.179, 9.641, 5.226], [0.771, 4.534, 8.12], [8.822, 2.155, 8.266], [4.677, 1.736, 8.145], [5.803, 4.343, 9.867], [8.435, 2.931, 6.899], [2.276, 8.713, 9.48], [6.328, 3.797, 12.532], [2.801, 5.711, 11.562], [3.847, 0.995, 11.095], [1.352, 7.004, 6.152], [7.817, 1.752, 5.914], [5.42, 7.312, 5.064], [9.778, 3.491, 6.199], [10.298, 6.101, 10.05], [3.579, 0.453, 5.708], [8.574, 2.4, 11.587], [2.006, 3.444, 6.089], [3.582, 8.421, 10.378], [9.753, 10.49, 5.557], [1.272, 7.04, 7.785], [3.309, 7.27, 11.467], [5.799, 8.831, 5.63], [3.898, 9.855, 11.087], [2.869, 7.014, 5.603], [2.509, 1.676, 11.676], [7.788, 0.97, 8.68], [6.238, 1.427, 8.469], [0.658, 9.84, 6.053], [8.298, 4.441, 9.908], [2.009, 0.063, 5.499], [0.198, 3.656, 10.515], [0.725, 9.852, 7.662], [8.097, 0.36, 10.158], [8.147, 7.546, 10.831], [3.978, 0.544, 7.286], [3.627, 3.347, 5.911], [10.142, 10.136, 13.888], [10.065, 8.509, 9.315], [5.976, 8.555, 7.223], [4.214, 4.76, 5.312], [7.401, 4.099, 7.422], [10.151, 8.658, 14.477], [0.016, 7.968, 11.871], [4.033, 1.67, 9.64], [9.207, 3.867, 11.121], [0.821, 4.902, 9.668], [9.055, 0.859, 11.354], [4.111, 4.77, 11.907], [0.985, 8.508, 8.559], [9.143, 4.658, 12.502], [4.566, 9.791, 5.147], [4.319, 6.324, 5.807], [0.124, 0.967, 11.057], [2.339, 5.268, 10.051], [6.707, 4.584, 22.052], [9.295, 2.83, 23.15], [4.044, 9.833, 23.143], [9.911, 5.973, 19.385], [9.297, 9.83, 23.148], [8.148, 1.084, 23.576], [5.298, 6.331, 21.567], [2.577, 6.332, 21.763], [1.461, 4.584, 22.054], [5.5, 6.415, 19.42], [4.736, 9.404, 14.729], [6.033, 0.929, 17.917], [9.294, 6.329, 23.15], [5.338, 4.586, 23.526], [9.414, 8.035, 19.453], [9.446, 3.976, 19.023], [0.088, 8.085, 23.516], [1.46, 7.985, 19.956], [3.992, 7.688, 18.961], [1.461, 8.084, 22.046], [7.724, 1.733, 17.079], [8.147, 4.584, 23.578], [0.614, 2.522, 13.357], [0.088, 4.579, 23.524], [3.889, 5.056, 19.439], [2.793, 2.643, 18.809], [0.206, 9.654, 19.552], [0.589, 2.898, 19.393], [1.253, 4.764, 19.922], [6.71, 8.078, 22.048], [8.586, 6.193, 17.867], [2.574, 2.835, 21.766], [6.038, 1.362, 19.779], [6.603, 3.987, 15.256], [6.156, 6.818, 17.551], [0.05, 2.826, 21.568], [4.744, 3.2, 19.518], [7.828, 6.329, 21.756], [4.162, 0.13, 17.543], [5.295, 2.841, 21.567], [6.711, 1.083, 22.048], [2.574, 9.834, 21.755], [9.308, 0.632, 17.113], [5.337, 1.085, 23.515], [5.724, 10.293, 13.391], [2.447, 1.088, 17.577], [8.148, 8.076, 23.576], [6.401, 4.548, 19.761], [7.823, 2.835, 21.762], [2.898, 8.087, 23.573], [1.216, 0.979, 19.916], [4.045, 2.835, 23.153], [2.49, 1.794, 15.76], [1.458, 1.083, 22.049], [9.432, 3.64, 15.643], [2.897, 1.082, 23.574], [1.586, 6.696, 14.989], [0.046, 9.834, 21.562], [5.338, 8.084, 23.519], [2.469, 6.431, 19.03], [0.711, 2.768, 15.374], [2.897, 4.586, 23.583], [4.046, 6.334, 23.152], [7.787, 8.063, 18.17], [5.297, 9.829, 21.56], [1.196, 9.891, 17.653], [9.982, 0.766, 15.114], [6.764, 7.899, 19.926], [0.053, 6.328, 21.569], [0.398, 2.038, 17.441], [0.088, 1.078, 23.522], [7.82, 9.83, 21.766], [0.496, 8.09, 16.495], [1.695, 4.442, 16.007], [4.687, 8.448, 16.77], [5.39, 2.885, 17.685], [7.989, 7.018, 13.325], [3.74, 5.235, 14.823], [6.202, 6.325, 11.644], [6.493, 8.734, 12.275], [8.919, 0.061, 12.794], [9.21, 10.844, 19.046], [4.86, 3.275, 14.205], [2.549, 5.667, 15.634], [10.344, 6.441, 13.39], [6.516, 1.288, 14.333], [1.636, 5.446, 12.575], [9.085, 9.122, 16.93], [3.056, 6.465, 16.901], [7.234, 7.406, 12.101], [7.585, 4.131, 17.265], [6.555, 9.531, 17.462], [0.723, 6.38, 17.974], [8.094, 2.985, 13.934]]}, "notes_on_the_results": {"known_limit": "Where our DFT code holds a lanthanide's 4f shell in the core, it uses pslibrary's PAW files with an added f projector. That projector was set by agreement with VASP, so a repeat in VASP isn't wholly independent. "}, "run_times": ["melt and quench of 2 cells with the learned potential PET-MAD, 64 runs (166 atoms): 2,978 to 6,451 s each on 4 vCPUs (AMD EPYC, Intel Xeon).", "r²SCAN relaxation in our DFT code, 128 runs (166 atoms): 169 to 1,270 s each on 16 vCPUs (AMD EPYC, Intel Xeon).", "HSE06 single point in our DFT code, 3 runs (166 atoms): 434 to 578 s each on 16 vCPUs (AMD EPYC)."]}